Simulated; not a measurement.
{"material": "amorphous Si₈₀B₂₀ oxynitride with 30% N", "nominal_atomic_percent": {"B": 7.54, "N": 18.69, "O": 43.61, "Si": 30.16}, "how_its_cells_were_made": "The learned potential PET-MAD-S 1.6 cooled 6 melts of about 100 atoms (starting temperature 4200 to 4500 K) at 120 K/ps, with its pressure corrected to DFT's, to 45% of their starting temperature, and then to 300 K in a few ps. VASP, in r²SCAN+rVV10 without spin, then relaxed each glass's atoms and volume at 0 K. Springs kept the hot anions from pairing. So fast a quench leaves more disorder than a real glass has, and the composition may really crystallise or unmix.", "cell": "Number 4 of 6. One cell's values scatter about the glass's.", "atoms_in_the_cell": {"B": 8, "N": 18, "O": 43, "Si": 29}, "structure": {"method": "A learned potential's quench, last relaxed in r²SCAN+rVV10 by our DFT code.", "cubic_cell_side_angstrom": 10.828, "positions_angstrom": {"B": [[5.1, 8.98, 2.35], [7.02, 8.84, 3.83], [3.61, 9.44, 0.77], [2.68, 6.69, 10.02], [3.37, 1.11, 0.14], [6.71, 0.11, 2.67], [2.24, 1.1, 4.89], [0.36, 0.35, 3.23]], "N": [[2.87, 10.69, 0.79], [3.8, 8.47, 1.85], [8.06, 8.16, 4.52], [6.35, 5.16, 9.19], [4.74, 1.47, 0.14], [4.61, 9.31, 10.54], [7.66, 1.11, 2.12], [5.95, 8.17, 3.14], [8.67, 8.09, 7.08], [7.53, 5.89, 3.06], [4.01, 3.7, 9.44], [6.95, 10.32, 3.96], [6.01, 6.13, 4.98], [0.58, 6.77, 5.34], [4.08, 6.57, 9.7], [2.32, 1.6, 10.06], [2.18, 6.48, 0.55], [5.65, 10.3, 1.92]], "O": [[10.8, 8.0, 0.96], [3.31, 0.43, 5.41], [10.72, 5.5, 10.54], [2.0, 6.47, 2.93], [10.24, 5.76, 2.13], [9.06, 3.86, 9.24], [8.88, 3.53, 2.61], [10.48, 8.43, 9.03], [6.02, 8.25, 8.69], [1.35, 8.84, 7.05], [6.94, 10.78, 10.44], [8.19, 5.12, 0.55], [8.43, 2.05, 4.8], [6.33, 9.3, 6.28], [4.4, 7.66, 6.68], [6.24, 6.98, 0.35], [1.95, 9.76, 9.26], [2.18, 8.44, 4.63], [8.31, 1.99, 7.62], [10.32, 6.07, 7.7], [10.42, 9.42, 5.25], [3.33, 5.97, 5.07], [10.29, 1.38, 3.12], [8.38, 10.72, 6.12], [1.95, 2.36, 5.36], [0.14, 4.17, 5.97], [1.85, 7.1, 9.01], [6.65, 2.5, 9.53], [4.5, 5.13, 7.2], [1.52, 0.47, 3.94], [8.91, 1.53, 10.35], [8.9, 5.59, 5.46], [8.87, 9.89, 0.96], [3.74, 1.79, 7.66], [0.21, 10.63, 0.1], [5.77, 1.01, 6.09], [4.36, 10.13, 7.6], [1.55, 3.09, 7.92], [0.16, 9.98, 2.61], [5.8, 4.09, 0.71], [4.54, 5.98, 2.43], [8.64, 6.65, 9.47], [10.58, 1.62, 6.45]], "Si": [[5.27, 8.81, 7.38], [8.21, 2.47, 9.18], [4.64, 6.21, 6.01], [1.68, 0.04, 10.38], [10.43, 9.55, 1.16], [7.74, 6.44, 4.74], [2.07, 6.79, 4.5], [9.23, 5.26, 10.0], [0.43, 6.44, 0.95], [8.94, 8.97, 5.78], [5.48, 10.72, 0.25], [1.2, 8.51, 8.6], [8.17, 0.47, 0.54], [8.75, 5.09, 2.19], [0.87, 2.83, 6.46], [8.78, 2.01, 3.16], [5.87, 6.44, 3.24], [5.27, 7.77, 10.06], [8.99, 1.49, 6.24], [2.87, 2.6, 8.77], [9.47, 7.39, 8.28], [4.75, 5.17, 8.81], [5.32, 2.99, 10.35], [4.26, 0.65, 6.71], [6.51, 5.39, 10.79], [10.39, 5.67, 6.14], [3.22, 6.84, 1.89], [6.74, 10.67, 5.57], [0.86, 8.48, 5.58]]}}, "density": {"method": "The volume that VASP's r²SCAN+rVV10 gave after the learned potential's quench.", "known_error": "It was 4% from the measured density (root mean square) in 45 oxide glasses and dense films.", "g_per_cm3": 2.41}, "thermal_conductivity": {"method": "Calculated by the harmonic theory of Allen and Feldman, in r²SCAN+rVV10 without spin, by our plane-wave PAW DFT code. That relaxed the cell's atoms again at its volume, to 0.003 eV/Å, and found its force constants by perturbation theory, at 500 eV and Γ. They were interpolated to 4×4×4 wavevectors, with the long-ranged forces of the Born charges. A mode's diffusivity sums its couplings to the others by the heat flux, and we gave that sum's delta function a Gaussian's standard deviation of 1.8 meV, which is four spacings of the lower half of the modes. The modes have Bose–Einstein statistics, and the structure is frozen at every temperature. Anharmonicity, the long free paths of sound waves, any electrons' heat and a film's interfaces are left out.", "known_error": "It usually reads low, and it failed its check on films. For about 55 bulk oxide glasses at room temperature, it gave a median 0.8 of the measured value, and 0.65 to 1.1 for eight in ten. About a quarter of those were measured as diffusivities, which we multiplied by our own heat capacities. For 19 oxide and nitride films the median was 0.8 too, but that range was 0.5 to 1.6, and it predicted the changes between one laboratory's films no better than assuming none. In–Zn and In–Ga–Zn oxides read 0.45 to 0.75, and no oxide of Hf or Zr could be checked. Other temperatures are nearly unchecked, and the cold values can be much lower still, as Si₃N₄'s was at 100 K.", "at_300_k_w_per_m_k": 0.958, "along_x_y_and_z_at_300_k_w_per_m_k": [0.978, 0.923, 0.971], "by_temperature_w_per_m_k": {"100 K": 0.418, "150 K": 0.619, "200 K": 0.766, "250 K": 0.875, "300 K": 0.958, "400 K": 1.07, "500 K": 1.14, "600 K": 1.19}}, "dielectric_response": {"method": "Perturbation theory in r²SCAN+rVV10 by our DFT code, on a shifted 2×2×2 mesh, with the ions' part from the harmonic modes at Γ. One soft mode can dominate that part in a cell.", "known_error": "These weren't themselves checked against measurements. In 356 oxide cells both constants were a median 2% above those of a method in VASP, whose static constant erred by about 25% against measured oxides. That one was 1.6 to 1.8 times too high for five of nine films with much La or Zr, and only 0.4 to 0.6 of the four highest measured constants, those of Nb₂O₅, SrTa₂O₆, LaLuO₃ and a bismuth borate.", "electronic_dielectric_constant": 2.61, "static_dielectric_constant": 5.08, "mean_born_charges_e": {"B": 1.99, "N": -1.98, "O": -1.73, "Si": 3.24}}, "run_times": ["r²SCAN+rVV10 relaxation, perturbation theory with a field and Allen–Feldman sums in our DFT code (98 atoms): 407 s on 16 vCPUs (AMD EPYC)."]}